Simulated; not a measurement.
{"formula": "Ti3GeC", "space_group": "Cmcm", "property": "orbital make-up of the electronic states", "method": {"name": "r²SCAN, with Löwdin's projections of the states", "program": "our DFT code", "known_error": "In our tests on 61 crystals, our DFT code and VASP agreed within 0.05 eV on a centre and 1 point on a share nine times in ten, but another choice of orbitals often changes a share by 10 to 60% of itself, and typically moves a centre by 0.1 eV, or by 0.3 for an early metal's d and 0.7 for a metal's p."}, "notes": ["Our DFT code projects the states on free atoms' orbitals, made orthogonal by Löwdin's method, and our own script averages over energy, so counts and shares are approximate.", "A shell's centre is the mean energy of the middle 80% of its filled states, over all its element's atoms, and its marks are the means around their 10% and 90% points. Its count includes its share of the bonds, so a formally empty shell has one too.", "Energies are from the Fermi level, and states are counted down to −17 eV. A shell may have gaps between its marks, so its centre is a mean and needn't be a level. Weight in a distant band can pull a mark far out, and the centre too.", "Densities of states are of both spins, and are converged to about 5%, except beside narrow peaks and in dips. Those at the Fermi level are averaged over about 0.1 eV, so beside a steep edge they take in its tail.", "The rest of the states lies in shells that aren't named, such as most elements' outer s, or in no orbital, as between the atoms. Most metals' empty p shells aren't projected on, so their neighbours' counts and shares take in part of that weight."], "values": {"filled_shells": {"Ti 3d": {"electrons_per_atom": 2.9, "centre_eV": -2.01, "lower_mark_eV": -5.8, "upper_mark_eV": -0.3}, "Ge 4s": {"electrons_per_atom": 1.4, "centre_eV": -9.13, "lower_mark_eV": -10.0, "upper_mark_eV": -6.3}, "Ge 4p": {"electrons_per_atom": 3.2, "centre_eV": -3.04, "lower_mark_eV": -5.2, "upper_mark_eV": -1.6}, "C 2p": {"electrons_per_atom": 3.4, "centre_eV": -3.49, "lower_mark_eV": -4.9, "upper_mark_eV": -2.2}}, "states_at_the_fermi_level_per_eV_per_atom": 0.61, "mean_states_per_eV_per_atom_in_ranges_from_the_fermi_level": {"−1.5 to 0 eV": 0.63, "−0.3 to 0 eV": 0.61, "0 to 0.3 eV": 0.58, "0 to 1.5 eV": 0.6}, "shares_at_the_fermi_level_percent": {"Ti 3d": 89, "Ge 4p": 5, "C 2p": 2, "the rest": 4}, "states_at_the_fermi_level_per_eV_per_atom_of_its_element": {"Ti 3d": 0.9, "Ge 4s": 0.007, "Ge 4p": 0.15, "C 2p": 0.053}}, "structure": {"cell": {"a": 3.187, "b": 10.52, "c": 8.26}, "sites": [["Ti", "4c", 0, 0.0466, 0.25], ["Ti", "8f", 0, 0.3718, 0.0457], ["Ge", "4c", 0, 0.7484, 0.25], ["C", "4a", 0, 0, 0]], "relaxed_in": "r²SCAN", "starting_structure": "a calculated one from the Alexandria database"}, "ground_state": {"method": "r²SCAN", "program": "our DFT code", "energy_above_hull_meV_per_atom": 0, "magnetic_order": "none"}, "notes_on_the_results": {"notes": ["Within 1.5 eV of the Fermi level the density of states, per eV and atom and averaged over about 0.1 eV, is highest (0.96) at −1.05 eV. It stays above half of that from −1.33 to +0.38 eV. Within 1.5 eV of the Fermi level it is lowest (0.21) at the lower end of that range."]}, "run_times": {"this_property": ["Our DFT code, r²SCAN single point with density of states (10 atoms, 720 k-points, 3,528-point k-mesh for the density of states): 34 s on 16 vCPUs (AMD EPYC)."]}}